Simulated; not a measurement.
{"formula": "Y2PdGa", "space_group": "P2_1/m", "property": "relaxed structure and formation energy", "method": {"name": "r²SCAN", "program": "dft", "known_error": "On alloys and other crystals with few anions or none in our tests, it missed measured formation enthalpies by 0.05 eV per atom and volumes by 1.5% on average. Its competing phases and elements may have used any of our builds. Put on one zero, their energies agreed within 0.13 meV per atom in nine of ten, but about one magnetic run in fifty ended in another state."}, "notes": ["A learned potential took the relaxation's first steps, and DFT finished it. No distortion of lower symmetry was looked for, except any that an order of spins or orbitals brings, so the crystal may be unstable against one.", "The hull is built from a list of measured and predicted phases of these elements, in the same method. Most of those were relaxed by a learned potential and then loosely by DFT, which in a few left the potential's cell as it was.", "In our tests the cohesive energies of 22 transition metals missed by 0.4 eV per atom on average, and a compound carries its elements' errors in proportion.", "The states at the Fermi level are averaged over about 0.1 eV.", "A label such as Y1 counts that element's sites, in the structure's order.", "The formation energy is relative to hcp Y (ferromagnetic in r²SCAN, unlike the real metal; the moments lower that metal by about 40 meV per Y atom), fcc Pd (ferromagnetic in r²SCAN, unlike the real metal; the moments lower that metal by about 10 meV per Pd atom) and α-Ga.", "Our list of phases has no other structure of this formula, so none was compared."], "structure": {"cell": {"a": 5.924, "b": 4.481, "c": 7.485, "beta": 111.75}, "sites": [["Y", "2e", 0.1803, 0.25, 0.4142], ["Y", "2e", 0.7176, 0.25, 0.927], ["Pd", "2e", 0.1597, 0.25, 0.7946], ["Ga", "2e", 0.6208, 0.25, 0.2979]], "relaxed_in": "r²SCAN", "before_relaxation": {"source": "a calculated one from the Alexandria database", "space_group": "P2_1/m", "cell": {"a": 5.935, "b": 4.47, "c": 7.545, "beta": 111.11}, "sites": [["Y", "2e", 0.1811, 0.25, 0.4135], ["Y", "2e", 0.7204, 0.25, 0.9267], ["Pd", "2e", 0.1586, 0.25, 0.7945], ["Ga", "2e", 0.6208, 0.25, 0.2987]]}}, "values": {"formation_energy_eV_per_atom": -0.797, "energy_above_hull_meV_per_atom": 45, "cohesive_energy_eV_per_atom": 4.59, "band_gap_eV": 0.0, "states_at_fermi_level_per_eV_per_atom": 0.62, "unenhanced_sommerfeld_coefficient_mJ_per_K2_per_mol_of_atoms": 1.47, "density_g_per_cm3": 6.37, "volume_Å3_per_atom": 23.07, "magnetic_order": "none", "dimensions_of_bonding": 3, "is_polar": false, "nearest_neighbours_Å": {"Pd–Ga": 2.8, "Y–Pd": 2.89}, "neighbours": {"Y1": "3 Pd (1 at 2.89 and 2 at 3.03 Å), 4 Ga (2 at 3.03, 1 at 3.04 and 1 at 3.10 Å) and 5 Y (2 at 3.61, 2 at 3.64 and 1 at 3.66 Å)", "Y2": "4 Pd (2 at 2.96, 1 at 3.08 and 1 at 3.13 Å), 3 Ga (1 at 3.04 and 2 at 3.06 Å) and 3 Y (2 at 3.61 and 1 at 3.66 Å)", "Pd": "2 Ga at 2.80 Å and 7 Y at 2.89 to 3.13 Å", "Ga": "2 Pd at 2.80 Å and 7 Y at 3.03 to 3.10 Å"}, "lowest_mixture_of_other_formulas": [{"formula": "YGa", "space_group": "Cmcm", "share_of_atoms": 0.5, "formation_energy_eV_per_atom": -0.764, "structure_is_from": "the Materials Project"}, {"formula": "YPd", "space_group": "Cmcm", "share_of_atoms": 0.5, "formation_energy_eV_per_atom": -0.921, "structure_is_from": "the Materials Project"}], "energy_above_that_mixture_meV_per_atom": 45}, "notes_on_the_results": {"notes": ["No lower state came from starting with parallel or opposed spins."]}, "run_times": {"relaxation_and_ground_state": ["The learned potential PET-MAD, first guess at the structure, which DFT may not use (8 atoms): 14 s on 4 vCPUs (AMD EPYC).", "r²SCAN single point, 3 runs (8 atoms): from 10 s (200 k-points, light settings) to 19 s (54 k-points, spin-polarised) on 4 vCPUs (AMD EPYC), summing to 43 s.", "r²SCAN single point, 9 runs: from 9 s (8 atoms, 200 k-points, spin-polarised, light settings) to 21 s (16 atoms, 100 k-points, spin-polarised, light settings) on 16 vCPUs (AMD EPYC), summing to 2.1 min.", "r²SCAN relaxation, 2 runs (8 atoms): 14 s (210 k-points, 7 steps) and 25 s (490 k-points, 6 steps) on 16 vCPUs (AMD EPYC).", "r²SCAN single point with band energies (8 atoms, 240 k-points, bands at 327 k-points): 13 s on 16 vCPUs (AMD EPYC).", "Together these used 51 vCPU-minutes."]}}